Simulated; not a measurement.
{"formula": "Rh(Se2O5)(SeO4)", "space_group": "Cc", "property": "magnetic ordering temperature, exchange couplings and magnons", "method": {"name": "r²SCAN fit to collinear orders' energies, with a classical Monte Carlo", "program": "The DFT code and UppASD 6.0.2", "known_error": "On insulators in our tests, it came within a quarter of the measured ordering temperature for 8 of 17, and was mostly too high."}, "notes": ["These values belong to the calculated collinear order, which may well not be the real one, and another order would have others.", "The couplings are from the energies of collinear orders, with the relaxed crystal held. 20 runs were made, in cells of up to 52 atoms. The k-meshes have 30 to 60 points.", "The Curie–Weiss temperature is much rougher than an ordering temperature, and can have the wrong sign where couplings compete.", "A coupling's neighbours are the number of such pairs that an atom of its first site has, on average.", "With the same couplings, quantum spins S would have mean-field and Curie–Weiss temperatures (S + 1)/S times as large as these classical ones.", "The remaining notes are on the crystal's structure and ground state.", "r²SCAN can choose the wrong magnetic order, or give one to a crystal that really has none."], "caution": "The crystal's structure or ground state is in some doubt; see the notes after the results.", "structure": {"cell": {"a": 13.481, "b": 6.633, "c": 9.297, "beta": 119.03}, "sites": [["Rh", "4a", 0, 0.2031, 0], ["Se", "4a", 0.1043, 0.4531, 0.7882], ["Se", "4a", 0.2592, 0.0274, 0.2963], ["Se", "4a", 0.3675, 0.3802, 0.719], ["O", "4a", 0.018, 0.2806, 0.8017], ["O", "4a", 0.0233, 0.4781, 0.0833], ["O", "4a", 0.1427, 0.3647, 0.418], ["O", "4a", 0.1655, 0.1216, 0.1097], ["O", "4a", 0.2116, 0.3357, 0.7927], ["O", "4a", 0.3373, 0.2436, 0.3575], ["O", "4a", 0.3513, 0.1085, 0.732], ["O", "4a", 0.4554, 0.4245, 0.9252], ["O", "4a", 0.4824, 0.3728, 0.6883]], "relaxed_in": "r²SCAN", "starting_structure": "a calculated one from the Alexandria database"}, "values": {"curie_temperature_K": 15, "mean_field_temperature_K": 20, "curie_weiss_temperature_K": 20, "model_keeps_the_order": true, "magnon_bandwidth_meV": 19, "spin_wave_stiffness_meV_Å2": 58, "exchange_stiffness_pJ_per_m": 0.13, "mean_spins_with_what_they_induce_μB": {"Rh": 1.0}, "chief_couplings": [{"pair": "Rh–Rh", "distance_Å": 5.37, "neighbours": 2, "J_meV": 0.66}, {"pair": "Rh–Rh", "distance_Å": 6.09, "neighbours": 2, "J_meV": 1.27}, {"pair": "Rh–Rh", "distance_Å": 6.09, "neighbours": 2, "J_meV": 0.37}, {"pair": "Rh–Rh", "distance_Å": 6.63, "neighbours": 2, "J_meV": 0.17}, {"pair": "Rh–Rh", "distance_Å": 7.51, "neighbours": 2, "J_meV": 0.1}, {"pair": "Rh–Rh", "distance_Å": 8.53, "neighbours": 2, "J_meV": 0.06}]}, "ground_state": {"method": "r²SCAN", "program": "dft", "energy_above_hull_meV_per_atom": 82, "magnetic_order": "ferromagnetic"}, "notes_on_the_results": {"notes": ["They are fitted to E = −Σ J e·e over pairs of unit vectors, so a positive J favours parallel spins. There are 7 couplings, out to 8.5 Å, which take in those of longer bonds. Of the couplings, 1 is too small to tell from none, and taken as none. The fit misses the energies by 0.05 meV per spin, where those energies span 4.8 meV per spin.", "All of one atom's couplings add up to: Rh +5.26 meV.", "In the model this order is stable against every small turn, so no spiral, canting or other order lies lower.", "The magnons are from linear spin-wave theory without anisotropy. Their stiffness is the geometric mean of three principal values that run from 36 to 87 meV Å².", "The remaining notes are on the crystal's structure and ground state.", "Without a U, the gap in r²SCAN of a compound with moments on an open d shell can be several times too narrow.", "The ground state leaves out spin–orbit coupling, which is strong on Rh, and can change or remove the moments, and with them the order and any gap."]}, "run_times": {"this_property": ["r²SCAN single point, 20 runs (spin-polarised): from 21 s (26 atoms, 60 k-points) to 77 s (52 atoms, 40 k-points) on 16 vCPUs, summing to 17 min.", "UppASD, classical Heisenberg Monte Carlo temperature scan with the model's ground state and spin waves (2 spins and 12 couplings per cell, supercells of some thousands of spins): 14 s on 16 vCPUs (Intel Xeon).", "Together these used 4.5 vCPU-hours."]}}